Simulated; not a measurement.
{"formula": "InSb3", "space_group": "Amm2", "property": "electric field gradients and quadrupole couplings", "method": {"name": "r²SCAN+rVV10", "program": "dft", "known_error": "In our tests on 74 crystals, 83 quadrupole couplings of various elements lay typically 10% from the measured ones, and within 25% four times in five, though small ones can be far off."}, "notes": ["Spin–orbit coupling is left out, which can move the gradients at and beside In and Sb. In our tests it moved some heavy elements' by next to nothing, and Bi's in Bi₂Se₃ by over half."], "caution": "Some of these results are doubtful; see the notes after them.", "structure": {"cell": {"a": 6.012, "b": 6.025, "c": 6.515}, "sites": [["In", "2a", 0, 0, 0], ["Sb", "2a", 0, 0, 0.4454], ["Sb", "2b", 0.5, 0, 0.4939], ["Sb", "2b", 0.5, 0, 0.9285]], "relaxed_in": "r²SCAN+rVV10", "starting_structure": "a calculated one from the Alexandria database"}, "values": {"sites": null}, "ground_state": {"method": "r²SCAN+rVV10", "program": "dft", "energy_above_hull_meV_per_atom": 81, "magnetic_order": "none"}, "notes_on_the_results": {"notes": ["The gradients are for atoms at rest. Vzz is the tensor's principal value of largest size, in 10²¹ V/m², and η its asymmetry. C_Q is the size of eQVzz/h, for ¹²¹Sb, which has spin 5/2 and Q = −543 mb (Stone, IAEA, INDC(NDS)-0833, 2021). A site's number counts its element's sites in the structure's order. None is given as a value, since a gradient at Sb didn't settle.", "At Sb1, Vzz = +23.7 along a (towards a neighbouring Sb) and η = 0.50, so ¹²¹Sb has C_Q = 312 MHz and its highest NQR line at 89.6 MHz.", "The gradient at Sb2 didn't settle, since its Vzz of about −0.59 changes by 0.28 on a coarser mesh of k-points.", "At Sb3, Vzz = −18.5 along a (towards a neighbouring In) and η = 0.26, so ¹²¹Sb has C_Q = 243 MHz and its highest NQR line at 71.9 MHz.", "By Löwdin's projections, Sb1's p orbital along the axis of Vzz holds 0.97 electrons, and the two across it 1.19 each on average; Sb3's p orbital along the axis of Vzz holds 1.20 electrons, and the two across it 1.02 each on average. These counts move charge from anions to cations, so they compare only between sites with like neighbours, and to about 0.03 electron. In our tests such counts followed large changes of a gradient, but not always those of about 10%.", "Vzz at other sites: In −1.77.", "At another element's site that isn't called unsure, a coarser mesh of k-points may change the gradient by up to a quarter, or by 0.04 × 10²¹ V/m² where it is small.", "The remaining notes are on the crystal's structure and ground state.", "Another structure of this formula, one built by analogy with a form of InP₃, in space group R-3m, lies 6 meV per atom below the crystal."]}, "run_times": {"this_property": ["r²SCAN+rVV10 single point with electric field gradients, 2 runs (4 atoms): 15 s (3,600 k-points) and 35 s (8,788 k-points) on 16 vCPUs (Intel Xeon).", "r²SCAN+rVV10 single point (4 atoms, 1,944 k-points): 19 s on 16 vCPUs (Intel Xeon).", "Together these used 18 vCPU-minutes."]}}